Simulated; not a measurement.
{"formula": "Cs2LiRhI6", "space_group": "P-3m1", "property": "refractive index and optical absorption", "method": {"name": "r²SCAN+rVV10 by independent particles, moved to HSE06's gap, without excitons, local fields, phonons or spin–orbit coupling", "program": "dft", "known_error": "In our tests on 54 crystals with direct gaps over 1.2 eV, it missed the refractive index measured below the gap by 3% on average, while Abbe numbers were about a quarter too high, and absorption near the edge was often only half the measured."}, "notes": ["If p, d or f levels of I form a band edge, spin–orbit coupling mixes them, which can brighten a weak or forbidden transition, though not one that parity forbids, and can shrink the spread between polarisations.", "The onsets share the error of HSE06's gap. In our tests on 13 compounds of Ru, Rh or Os without moments, to which it gave under 2.3 eV, HSE06's gap was always wider than the measured one, by 0.35 eV on average.", "The remaining notes are on the crystal's structure and ground state.", "In our tests on compounds of Rh, Ir, Pd, Pt or Au with oxygen or a halogen, the gap in r²SCAN+rVV10 was typically 30 to 50% narrower than HSE06's, which may itself be too wide.", "With spin–orbit coupling a gap in r²SCAN+rVV10 is usually too narrow, so it needn't be nearer the real one than the gap without."], "caution": "Some of these results are doubtful; see the notes after them.", "structure": {"cell": {"a": 7.974, "c": 6.839}, "sites": [["Cs", "2d", "1/3", "2/3", 0.2571], ["Li", "1a", 0, 0, 0], ["Rh", "1b", 0, 0, 0.5], ["I", "6i", 0.1607, 0.8393, 0.7262]], "relaxed_in": "r²SCAN+rVV10", "starting_structure": "a calculated one, made by putting other elements into a structure from the Materials Project or the Crystallography Open Database and relaxing it with the learned potential PET-OMat"}, "values": {"refractive_index_at_long_wavelengths": 2.19, "electronic_permittivity": 4.78, "refractive_index_at_589_nm": 2.46, "refractive_index_at_589_nm_by_polarisation": {"across c": 2.52, "along c": 2.34}, "birefringence_at_long_wavelengths": 0.064, "birefringence_at_589_nm": 0.184, "abbe_number": null, "onset_of_direct_absorption_at_1_per_μm_eV": 2.33, "onset_above_band_gap_eV": 0.33, "onset_of_direct_absorption_at_10_per_μm_eV": 2.55, "direct_absorption_at_589_nm_per_μm": 0, "efficiency_of_an_ideal_solar_cell_0.5_μm_thick_by_direct_absorption_percent": 13.4}, "ground_state": {"method": "r²SCAN+rVV10", "program": "dft", "energy_above_hull_meV_per_atom": 1, "magnetic_order": "none"}, "notes_on_the_results": {"notes": ["Every transition is moved up by 0.76 eV, which makes the least direct gap 2.23 eV, as in HSE06. The band gap in HSE06 is 2.00 eV, and without phonons nothing is absorbed between the two.", "The transition across r²SCAN+rVV10's least direct gap, at L, is forbidden or nearly so: its Kane energy 2|p|²/m is under 0.01 eV. The first transition at that point whose mean Kane energy is 1 eV or more lies 1.23 eV higher.", "Some polarisation reaches 1 per μm at 2.32 eV, and at 2.45 eV all of them do, a spread of 0.13 eV. By axis, it is first reached at 2.32 eV across c and 2.45 eV along c.", "Up to 9 eV, the mean ε₂, smoothed by 0.1 eV, has peaks of 4.8 at 3.1 eV, 4.4 at 5.1 eV and 5.6 at 7.5 eV.", "The mean index rises by 0.5143 from 656 to 486 nm, for an Abbe number of 2.8, which doesn't count, since the crystal absorbs at or near those wavelengths.", "Sunlight (AM1.5G) offers 14.6 mA/cm² above the band gap of 2.00 eV, of which a film 500 nm thick on a mirror, with no reflection at its front, absorbs 8.6 by direct transitions. With only the radiative loss of a perfect absorber with that gap, a film's efficiency would be 13.4%.", "Spin–orbit coupling, which is left out, narrows the least direct gap by 0.10 eV, and may move the onsets by as much."]}, "run_times": {"this_property": ["HSE06 single point (10 atoms, 48 k-points): 23 s on 16 vCPUs (Intel Xeon).", "r²SCAN+rVV10 single point with independent-particle optics (10 atoms, 48 k-points, 139 bands, k·p interpolation between the k-points): 44 s on 4 vCPUs (Intel Xeon).", "r²SCAN+rVV10 single point with independent-particle optics (10 atoms, 48 k-points, 1 k-point for the optics, 23 empty bands): 30 s on 4 vCPUs (Intel Xeon).", "Together these used 11 vCPU-minutes."]}}